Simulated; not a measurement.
{"formula": "LaPt4Zn", "space_group": "P-6m2", "property": "relaxed structure and formation energy", "method": {"name": "r²SCAN", "program": "our DFT code", "known_error": "On alloys and other crystals with few anions or none in our tests, it missed measured formation enthalpies by 0.05 eV per atom and volumes by 1.5% on average. Its competing phases and elements may have used any of our builds. Put on one zero, their energies agreed within 0.13 meV per atom in nine of ten, but about one magnetic run in fifty ended in another state."}, "notes": ["A learned potential took the relaxation's first steps, and DFT finished it. No distortion of lower symmetry was looked for, except any that an order of spins or orbitals brings, so the crystal may be unstable against one.", "The values with spin–orbit coupling rest on a further run, with no atom moved. All the others leave it out. In our tests on six compounds, our DFT code and VASP differed by 0.01 eV per atom on average in the coupling's effect on the formation energy.", "The hull is built from a list of measured and predicted phases of these elements, in the same method. Most of those were relaxed by a learned potential and then loosely by DFT, which in a few left the potential's cell as it was.", "In our tests the cohesive energies of 22 transition metals missed by 0.4 eV per atom on average, and a compound carries its elements' errors in proportion.", "The states at the Fermi level are averaged over about 0.1 eV.", "A label such as Pt1 counts that element's sites, in the structure's order.", "The formation energy is relative to double hcp La, fcc Pt and hcp Zn."], "values": {"formation_energy_eV_per_atom": -0.863, "energy_above_hull_meV_per_atom": 51, "cohesive_energy_eV_per_atom": 5.55, "band_gap_eV": 0.0, "states_at_fermi_level_per_eV_per_atom": 0.63, "unenhanced_sommerfeld_coefficient_mJ_per_K2_per_mol_of_atoms": 1.49, "density_g_per_cm3": 14.76, "volume_Å3_per_atom": 18.46, "magnetic_order": "none", "formation_energy_with_spin_orbit_eV_per_atom": -0.839, "band_gap_with_spin_orbit_eV": 0.0, "states_at_fermi_level_with_spin_orbit_per_eV_per_atom": 0.66, "dimensions_of_bonding": 3, "is_polar": false, "nearest_neighbours_Å": {"Pt–Zn": 2.65, "Pt–Pt": 2.67, "La–Pt": 3.15}, "neighbours": {"La": "15 Pt (3 at 3.15 and 12 at 3.47 Å) and 3 Zn at 3.15 Å", "Pt1": "6 Pt at 2.67 Å, 3 La at 3.15 Å and 3 Zn at 3.15 Å", "Pt2": "2 Zn at 2.65 Å, 6 Pt (2 at 2.67, 2 at 2.70 and 2 at 2.76 Å) and 4 La at 3.47 Å [icosahedron]", "Zn": "9 Pt (6 at 2.65 and 3 at 3.15 Å) and 3 La at 3.15 Å"}, "lowest_mixture_of_other_formulas": [{"formula": "La2Pt9Zn", "space_group": "Cmmm", "share_of_atoms": 0.417, "formation_energy_eV_per_atom": -0.873, "structure_is_by_analogy": true}, {"formula": "La7Pt16", "space_group": "I-42m", "share_of_atoms": 0.319, "formation_energy_eV_per_atom": -1.148, "structure_is_by_analogy": true}, {"formula": "PtZn", "space_group": "P4/mmm", "share_of_atoms": 0.264, "formation_energy_eV_per_atom": -0.632, "structure_is_from": "the Materials Project"}], "energy_above_that_mixture_meV_per_atom": 34}, "structure": {"cell": {"a": 5.464, "c": 4.284}, "sites": [["La", "1a", 0, 0, 0], ["Pt", "1c", "1/3", "2/3", 0], ["Pt", "3k", 0.5018, 0.4982, 0.5], ["Zn", "1e", "2/3", "1/3", 0]], "relaxed_in": "r²SCAN", "before_relaxation": {"source": "a guess, made by putting other elements into another crystal's structure, and relaxing or resizing it with learned potentials", "space_group": "P-6m2", "cell": {"a": 5.462, "c": 4.289}, "sites": [["La", "1a", 0, 0, 0], ["Pt", "1c", "1/3", "2/3", 0], ["Pt", "3k", 0.5021, 0.4979, 0.5], ["Zn", "1e", "2/3", "1/3", 0]]}}, "notes_on_the_results": {"notes": ["The crystal lies 51 meV per atom above another structure of this formula, one built by analogy with a form of LaNi₄Al, in space group Cmmm. That structure has a formation energy of −0.914 eV per atom and 18.3 Å³ per atom, and is listed with 6 atoms in its primitive cell. On its own mesh of k-points, that structure's gap is zero in r²SCAN.", "The relaxed crystal is itself among the listed phases, one built by analogy with a form of LaNi₄Zn.", "No lower state came from starting with parallel or opposed spins."]}, "run_times": {"relaxation_and_ground_state": ["The learned potential PET-MAD, first guess at the structure, which DFT may not use (6 atoms): 12 s on 4 vCPUs (AMD EPYC).", "Our DFT code, r²SCAN single point, 10 runs (6 atoms): from 8 s (150 k-points, spin-polarised) to 35 s (392 k-points, spin-polarised, light settings) on 4 vCPUs, summing to 2.8 min.", "Our DFT code, r²SCAN relaxation (6 atoms, 441 k-points, 4 steps): 10 s on 4 vCPUs (AMD EPYC).", "Our DFT code, r²SCAN relaxation (6 atoms, 972 k-points, 4 steps): 5 s on 16 vCPUs (AMD EPYC).", "Our DFT code, r²SCAN single point with band energies (6 atoms, 441 k-points, bands at 166 k-points): 11 s on 4 vCPUs (AMD EPYC).", "Our DFT code, r²SCAN single point with density of states (6 atoms, 189 k-points, 1,512-point k-mesh for the density of states): 10 s on 4 vCPUs (AMD EPYC).", "Our DFT code, r²SCAN+SOC single point with density of states (6 atoms, 189 k-points, 1,512-point k-mesh for the density of states): 14 s on 16 vCPUs (AMD EPYC).", "Together these used 19 vCPU-minutes."]}}